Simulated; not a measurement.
{"material": "amorphous SiO₂/largely crystalline HfO₂ with an oxide layer of 50% La and 50% Lu", "family": "dipole layers between amorphous silica and largely crystalline hafnia", "design": {"dopant": "La", "codopant": "Lu", "share": 50}, "added_cations_1e14_per_cm2": {"La": 3.63, "Lu": 3.63}, "method": "Learned potentials made this structure. NEP89 quenched the two films, and PET-MAD relaxed them, and then, with every mass set to 25 u, melted the middle of the stack at 5000 K, held it at 3200 K for 4.5 ps, cooled it to 1400 K in 9 ps and then to 100 K, and relaxed it. r²SCAN at 500 eV (PAW, Γ point, dipole correction) then relaxed it for up to 12 steps, towards 0.12 eV/Å. Atoms tagged 0 stayed where the potentials put them, and those tagged 2 moved as one body. The undoped stacks' and crystalline oxides' values were calculated beforehand in the DFT code, with the same PAW files. A threshold shift is the vacuum step of a blank, which is the same stack with a layer of HfO₂, less this stack's.", "check_against_measurements": "This method missed its check: for six elements, differences between mean shifts were 0.32 V off, where 0.25 was allowed and predicting no change gives 0.44. That supports a large change's direction, and not its size. The other quantities are unchecked. No measured shift was compared for Lu.", "limits": "There is no silicon channel, gate metal or fixed charge, and the layer was put at the interface by hand. The potentials have no explicit long-range electrostatics. PET-MAD's energies favour large dipoles more than r²SCAN's do, so it probably exaggerates differences between layers. The slab's free faces can set its gap. The melt's height is fixed by an assumed volume for each oxide, which the added thickness mostly repeats.", "note": "This is one small glass. Its step scatters from glass to glass by 0.6 to 1.2 V, depending on the layer, so only the mean of many is a prediction. A state's shares are as the DFT code divides it among the atoms, and another division would give other shares.", "zero_of_the_shifts": "The blank only adds HfO₂ to HfO₂, which should shift nothing, yet its vacuum step lies 0.26 ± 0.05 V from that of the stack with no layer, for an unknown cause. So the zero of these shifts is unsure by about that much, and those from the blank were mostly more negative than the measured ones.", "threshold_shift_of_all_cells_V": {"mean": -0.413, "standard_error": 0.068, "cells": 128, "mean_from_the_stack_with_no_layer": -0.148}, "r2SCAN": {"vacuum_step_hafnia_less_silica_eV": -2.128, "slab_gap_eV": 4.162, "highest_filled_state_shares": {"Si": 0.02, "O": 0.87, "Hf": 0.0, "La": 0.0, "Lu": 0.1}, "lowest_empty_state_shares": {"Si": 0.0, "O": 0.4, "Hf": 0.6, "La": 0.0, "Lu": 0.0}, "threshold_shift_V": -0.176, "largest_force_left_eV_per_angstrom": 0.089, "dopants": {"La": {"effective_coordination_number": 5.03, "oxygen_bond_angstrom": 2.408, "share_of_its_oxygens_on_Si": 0.44, "share_of_its_oxygens_on_Hf": 0.44}, "Lu": {"effective_coordination_number": 4.97, "oxygen_bond_angstrom": 2.193, "share_of_its_oxygens_on_Si": 0.44, "share_of_its_oxygens_on_Hf": 0.5}}, "Si_O_Si_bridges": 42, "oxygens_on_one_Si": 12, "O_O_bonds": 0}, "structure_from_the_learned_potentials": {"cell_angstrom": [10.5, 10.5, 29.0], "elements": "Si O Si Si Si O O Si O O Si O O O O O Si O Si O O O O Si O Si Si O O O O Si O O O Si Si Si O O O Si Si Si Si O Si O O O O O O Si O O Si O O O O O O O O O Si O O Si O O Hf Hf O O O O Hf O Hf O O O O O O O Hf O O O O Hf Hf O O O Hf Hf O O Hf Hf O O O Hf O O O O O O O Hf Hf O Hf O O O O O O O O Hf O Hf O Hf Hf O O Hf O Hf O Hf O Hf Hf O O O O O O O La La Lu O Lu La O Lu La O Lu O O O", "tags": "00010100000110000111010101100011010000111011011010101100001101001110101121222121112211121121222212212221221122112221221111221112121121122122111111111111111111111111", "positions_angstrom": [[4.517, 4.554, 6.118], [3.075, 4.313, 6.811], [4.161, 9.939, 6.135], [7.85, 8.808, 12.843], [8.043, 7.101, 6.201], [4.324, 0.732, 10.174], [4.951, 3.144, 5.462], [3.866, 0.668, 8.616], [1.1, 3.578, 8.478], [8.564, 9.489, 8.567], [5.426, 1.963, 6.479], [10.468, 9.812, 10.249], [6.884, 10.455, 16.556], [9.339, 2.092, 8.206], [1.422, 2.11, 6.371], [8.844, 5.83, 5.604], [1.598, 0.598, 6.952], [8.112, 8.812, 11.249], [3.666, 0.952, 11.677], [8.16, 0.774, 10.49], [9.036, 8.365, 6.263], [5.644, 6.195, 12.202], [6.899, 2.22, 7.044], [10.28, 4.024, 11.912], [2.257, 0.732, 8.43], [5.392, 5.122, 10.969], [8.83, 9.878, 10.134], [7.51, 6.721, 7.698], [4.508, 1.939, 7.832], [8.569, 0.456, 6.31], [1.181, 7.039, 13.665], [10.116, 6.532, 13.473], [5.689, 4.797, 7.225], [5.477, 6.253, 14.85], [2.621, 10.382, 5.916], [6.006, 6.187, 7.997], [9.541, 4.578, 6.32], [8.461, 1.982, 6.825], [1.395, 3.892, 11.962], [5.731, 5.918, 9.578], [9.039, 7.807, 13.517], [9.264, 9.726, 7.099], [2.988, 3.969, 12.239], [2.215, 8.335, 13.372], [1.624, 3.633, 6.925], [4.493, 0.177, 12.82], [5.226, 7.107, 13.424], [5.227, 0.574, 5.664], [6.334, 8.324, 13.414], [0.638, 4.596, 6.061], [10.408, 10.477, 12.703], [5.017, 7.252, 7.276], [1.806, 8.735, 11.861], [5.423, 6.935, 16.428], [9.304, 4.631, 7.953], [4.519, 5.859, 5.127], [5.155, 7.275, 5.65], [0.322, 10.137, 7.144], [6.288, 3.854, 11.338], [3.709, 2.509, 12.2], [6.736, 7.377, 5.266], [10.232, 8.389, 16.36], [4.384, 8.617, 5.229], [4.37, 9.854, 7.775], [7.923, 10.162, 13.709], [9.75, 3.626, 10.408], [0.917, 10.094, 11.542], [8.979, 3.137, 5.803], [3.73, 7.713, 13.446], [10.008, 3.449, 8.838], [3.772, 4.842, 11.103], [9.948, 5.63, 12.164], [3.664, 2.956, 22.353], [1.974, 6.642, 19.701], [8.907, 1.545, 21.867], [3.666, 1.584, 23.827], [1.917, 4.074, 22.05], [5.418, 2.912, 18.345], [0.165, 2.959, 22.348], [7.235, 2.706, 20.186], [5.402, 1.48, 19.803], [9.436, 3.132, 12.918], [5.413, 1.545, 21.867], [3.662, 6.843, 23.798], [1.949, 7.988, 18.158], [0.178, 7.935, 20.115], [9.037, 10.442, 18.122], [1.919, 9.33, 22.039], [5.369, 6.893, 19.713], [1.954, 2.61, 18.319], [7.165, 4.404, 23.871], [0.171, 5.42, 19.894], [3.661, 4.401, 23.873], [0.168, 8.214, 22.319], [5.413, 5.552, 23.436], [8.913, 4.071, 22.056], [8.991, 5.245, 17.996], [3.67, 9.64, 23.857], [8.918, 0.289, 23.445], [0.156, 9.12, 18.346], [5.412, 4.072, 22.061], [0.167, 4.404, 23.866], [7.167, 8.21, 22.323], [3.597, 3.941, 18.458], [0.164, 6.844, 23.791], [5.41, 6.799, 21.845], [3.819, 0.258, 19.293], [8.884, 6.516, 19.796], [5.422, 9.328, 22.042], [1.917, 6.803, 21.84], [1.678, 0.011, 17.822], [3.629, 2.68, 20.226], [7.162, 1.586, 23.828], [0.169, 9.641, 23.857], [0.167, 1.585, 23.818], [8.968, 1.254, 19.731], [3.669, 8.211, 22.32], [7.162, 6.844, 23.799], [7.248, 3.949, 18.392], [3.616, 7.911, 20.254], [9.921, 5.762, 14.867], [7.048, 5.49, 19.704], [8.909, 6.8, 21.841], [7.171, 9.64, 23.862], [6.902, 7.645, 16.492], [3.807, 5.46, 19.769], [0.231, 0.107, 19.948], [1.916, 5.552, 23.429], [7.162, 7.967, 20.206], [7.162, 2.957, 22.354], [0.122, 2.651, 20.128], [7.252, 9.269, 18.137], [8.914, 5.551, 23.432], [8.831, 7.878, 18.32], [4.076, 7.804, 16.311], [5.42, 0.289, 23.446], [1.92, 1.547, 21.865], [0.197, 3.952, 18.416], [8.917, 9.329, 22.04], [1.92, 0.29, 23.443], [5.348, 5.768, 17.586], [1.943, 1.183, 19.73], [3.534, 9.349, 17.648], [6.977, 0.239, 19.555], [3.21, 4.505, 13.765], [5.334, 8.547, 18.417], [0.59, 3.72, 16.412], [10.12, 1.043, 15.626], [8.882, 2.618, 18.173], [3.964, 0.145, 16.194], [1.822, 1.618, 16.024], [1.872, 5.407, 15.627], [5.599, 10.393, 14.674], [7.193, 3.668, 16.399], [8.867, 6.774, 16.415], [5.321, 3.721, 14.988], [1.92, 5.232, 18.096], [8.152, 1.659, 16.147], [7.574, 2.08, 12.117], [3.504, 3.694, 16.396], [10.16, 9.742, 14.617], [1.837, 9.438, 14.47], [6.504, 1.826, 14.499], [2.081, 0.707, 11.404]]}, "structure_after_r2SCAN": {"cell_angstrom": [10.5, 10.5, 29.0], "elements": "Si O Si Si Si O O Si O O Si O O O O O Si O Si O O O O Si O Si Si O O O O Si O O O Si Si Si O O O Si Si Si Si O Si O O O O O O Si O O Si O O O O O O O O O Si O O Si O O Hf Hf O O O O Hf O Hf O O O O O O O Hf O O O O Hf Hf O O O Hf Hf O O Hf Hf O O O Hf O O O O O O O Hf Hf O Hf O O O O O O O O Hf O Hf O Hf Hf O O Hf O Hf O Hf O Hf Hf O O O O O O O La La Lu O Lu La O Lu La O Lu O O O", "tags": "00010100000110000111010101100011010000111011011010101100001101001110101121222121112211121121222212212221221122112221221111221112121121122122111111111111111111111111", "positions_angstrom": [[4.517, 4.554, 6.118], [3.075, 4.313, 6.811], [4.161, 9.939, 6.135], [7.833, 8.972, 12.733], [8.043, 7.101, 6.201], [4.288, 0.805, 10.176], [4.951, 3.144, 5.462], [3.866, 0.668, 8.616], [1.1, 3.578, 8.478], [8.564, 9.489, 8.567], [5.426, 1.963, 6.479], [10.47, 10.107, 10.066], [6.915, 10.871, 16.36], [9.339, 2.092, 8.206], [1.422, 2.11, 6.371], [8.844, 5.83, 5.604], [1.598, 0.598, 6.952], [8.21, 8.908, 11.175], [3.608, 1.165, 11.633], [8.038, 0.846, 10.384], [9.036, 8.365, 6.263], [5.533, 6.42, 12.06], [6.899, 2.22, 7.044], [10.283, 4.227, 11.831], [2.257, 0.732, 8.43], [5.392, 5.224, 10.953], [8.831, 10.011, 10.064], [7.51, 6.721, 7.698], [4.508, 1.939, 7.832], [8.569, 0.456, 6.31], [1.137, 7.397, 13.374], [10.13, 6.762, 13.268], [5.689, 4.797, 7.225], [5.462, 6.547, 14.645], [2.621, 10.382, 5.916], [6.006, 6.187, 7.997], [9.541, 4.578, 6.32], [8.461, 1.982, 6.825], [1.388, 4.085, 11.761], [5.849, 5.914, 9.569], [8.943, 7.928, 13.46], [9.264, 9.726, 7.099], [2.966, 4.172, 12.05], [2.203, 8.674, 13.144], [1.624, 3.633, 6.925], [4.361, 0.36, 12.792], [5.158, 7.385, 13.236], [5.227, 0.574, 5.664], [6.27, 8.589, 13.18], [0.638, 4.596, 6.061], [10.327, 10.73, 12.476], [5.017, 7.252, 7.276], [1.866, 9.105, 11.628], [5.484, 7.314, 16.161], [9.304, 4.631, 7.953], [4.519, 5.859, 5.127], [5.155, 7.275, 5.65], [0.322, 10.137, 7.144], [6.239, 4.021, 11.593], [3.693, 2.717, 12.198], [6.736, 7.377, 5.266], [10.311, 8.666, 16.087], [4.384, 8.617, 5.229], [4.37, 9.854, 7.775], [7.943, 10.329, 13.588], [9.691, 3.645, 10.405], [0.902, 10.417, 11.349], [8.979, 3.137, 5.803], [3.667, 7.965, 13.257], [10.008, 3.449, 8.838], [3.784, 4.924, 10.87], [9.949, 5.845, 11.964], [3.713, 3.276, 22.015], [2.033, 6.954, 19.372], [8.956, 1.866, 21.53], [3.715, 1.904, 23.49], [1.965, 4.394, 21.713], [5.472, 3.252, 18.038], [0.214, 3.28, 22.01], [7.287, 3.05, 19.86], [5.459, 1.815, 19.476], [9.499, 3.409, 12.937], [5.461, 1.866, 21.529], [3.71, 7.164, 23.46], [2.003, 8.304, 17.845], [0.223, 8.258, 19.796], [9.099, 10.754, 17.835], [1.968, 9.651, 21.701], [5.421, 7.226, 19.381], [2.021, 2.933, 17.995], [7.213, 4.725, 23.534], [0.219, 5.743, 19.556], [3.71, 4.722, 23.535], [0.216, 8.534, 21.981], [5.461, 5.872, 23.099], [8.962, 4.391, 21.718], [9.038, 5.568, 17.657], [3.719, 9.96, 23.519], [8.966, 0.61, 23.107], [0.209, 9.437, 18.055], [5.461, 4.392, 21.723], [0.215, 4.725, 23.528], [7.216, 8.531, 21.986], [3.645, 4.253, 18.128], [0.212, 7.164, 23.453], [5.459, 7.119, 21.507], [3.872, 0.591, 19.006], [8.937, 6.832, 19.461], [5.47, 9.649, 21.704], [1.965, 7.124, 21.503], [1.721, 0.335, 17.543], [3.682, 3.006, 19.903], [7.21, 1.906, 23.491], [0.217, 9.962, 23.519], [0.215, 1.905, 23.48], [9.016, 1.585, 19.407], [3.717, 8.532, 21.983], [7.21, 7.165, 23.462], [7.286, 4.296, 18.055], [3.662, 8.247, 19.913], [10.047, 5.984, 14.664], [7.116, 5.815, 19.396], [8.957, 7.121, 21.504], [7.22, 9.961, 23.525], [6.941, 8.059, 16.14], [3.857, 5.789, 19.433], [0.278, 0.436, 19.659], [1.965, 5.872, 23.092], [7.217, 8.302, 19.876], [7.21, 3.278, 22.016], [0.174, 2.978, 19.782], [7.311, 9.615, 17.873], [8.963, 5.872, 23.094], [8.865, 8.194, 17.999], [4.155, 8.208, 16.019], [5.468, 0.61, 23.108], [1.969, 1.868, 21.528], [0.246, 4.268, 18.07], [8.965, 9.649, 21.702], [1.968, 0.61, 23.105], [5.452, 6.192, 17.348], [1.988, 1.509, 19.408], [3.566, 9.688, 17.394], [7.046, 0.58, 19.289], [3.196, 4.857, 13.5], [5.391, 8.912, 18.129], [0.677, 4.012, 16.101], [10.165, 1.347, 15.368], [8.909, 2.95, 17.835], [4.0, 0.521, 15.978], [1.894, 1.937, 15.706], [1.963, 5.757, 15.349], [5.63, 10.64, 14.532], [7.19, 4.04, 16.052], [8.894, 7.105, 16.082], [5.386, 4.009, 14.501], [1.97, 5.551, 17.782], [8.202, 2.033, 15.841], [7.75, 2.228, 12.023], [3.626, 4.061, 16.076], [10.157, 10.036, 14.421], [1.826, 9.772, 14.243], [6.56, 2.057, 14.216], [2.008, 1.095, 11.318]]}, "run_times": ["melt and quench of 2 cells with the learned potential PET-MAD, 64 runs (164 atoms): 2,017 to 5,329 s each on 4 vCPUs (AMD EPYC, Intel Xeon).", "r²SCAN relaxation, 128 runs (164 atoms): 129 to 757 s each on 16 vCPUs (AMD EPYC, Intel Xeon).", "HSE06 single point, 4 runs (164 atoms): 446 to 732 s each on 16 vCPUs (AMD EPYC, Intel Xeon)."]}